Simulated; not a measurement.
{"formula": "Mg3AuIn", "space_group": "Pm-3m", "property": "electric field gradients and quadrupole couplings", "method": {"name": "r²SCAN", "program": "dft", "known_error": "These runs use's own PAW data, which differ from the ground state's."}, "notes": ["The gradients are for atoms at rest. Vzz is the tensor's principal value of largest size. A coupling is the size of eQVzz/h, for the isotope's tabulated quadrupole moment Q (Stone, IAEA, INDC(NDS)-0833, 2021). A site's number counts its element's sites in the structure's order.", "Spin–orbit coupling is left out, which can move the gradients at and beside Au and In. In our tests it moved some heavy elements' by next to nothing, and Bi's in Bi₂Se₃ by over half."], "caution": "Some of these results are doubtful; see the notes after them.", "values": {"sites": {"Mg1": {"Vzz_1e21_V_per_m2": 0.0}, "Mg2": {"Vzz_1e21_V_per_m2": 1.21, "asymmetry": 0.0, "isotope": "25Mg", "quadrupole_coupling_size_MHz": 5.84, "highest_NQR_line_MHz": 1.75}, "Au": {"Vzz_1e21_V_per_m2": -17.3, "asymmetry": 0.0, "Vzz_axis": "along ⟨100⟩", "isotope": "197Au", "quadrupole_coupling_size_MHz": 229, "highest_NQR_line_MHz": 115}, "In": {"Vzz_1e21_V_per_m2": -8.87, "asymmetry": 0.0, "isotope": "115In", "quadrupole_coupling_size_MHz": 166, "highest_NQR_line_MHz": 27.6}}}, "structure": {"cell": {"a": 6.751}, "sites": [["Mg", "1a", 0, 0, 0], ["Mg", "8g", 0.2718, 0.2718, 0.2718], ["Au", "3c", 0, 0.5, 0.5], ["In", "3d", 0.5, 0, 0]], "relaxed_in": "r²SCAN", "starting_structure": "a calculated one from the Alexandria database"}, "ground_state": {"method": "r²SCAN", "program": "dft", "energy_above_hull_meV_per_atom": 39, "magnetic_order": "none"}, "notes_on_the_results": {"notes": ["Among the atoms of Au, Vzz lies along 3 different directions.", "By Löwdin's projections in the DFT code, Au's d orbitals hold 9.78 electrons, and dxy + dx²−y² − (dxz + dyz)/2 − dz² is 0.00, with z along the axis of Vzz. These counts move charge from anions to cations, so they compare only between sites with like neighbours, and to about 0.03 electron. A positive imbalance makes Vzz more positive, but uneven p orbitals, which aren't counted, often outweigh it.", "The gradient at Au is less sure than the known error says. Those of linear gold(I) were 11 to 38% too small, and those of square-planar gold(III) up to 1.9 mm/s off, most of all where the measured one is near zero.", "At Mg2 and In, a coarser mesh of k-points may change the gradient by up to a quarter, or by 0.04 × 10²¹ V/m² where it is small."]}, "run_times": {"this_property": ["r²SCAN single point with electric field gradients (15 atoms, 686 k-points): 25 s on 4 vCPUs (Intel Xeon).", "r²SCAN single point with electric field gradients on a coarser k-mesh as a check (15 atoms, 500 k-points): 25 s on 4 vCPUs (Intel Xeon).", "r²SCAN single point (15 atoms, 500 k-points): 49 s on 4 vCPUs (Intel Xeon).", "Together these used 6.6 vCPU-minutes."]}}